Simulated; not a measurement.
{"formula": "C4H7LiO2", "space_group": "P2_1/c", "property": "refractive index and optical absorption", "method": {"name": "r²SCAN+rVV10 by independent particles, moved to HSE06's gap, without excitons, local fields, phonons or spin–orbit coupling", "program": "dft", "known_error": "In our tests on 54 crystals with direct gaps over 1.2 eV, it missed the refractive index measured below the gap by 3% on average, while Abbe numbers were about a quarter too high, and absorption near the edge was often only half the measured."}, "notes": ["Local fields would lower the index and the absorption most for light polarised perpendicular to its layers. In our tests on four layered semiconductors, that index less the one within the layers was 0.2 to 0.6 too high, so a large birefringence may be half the real one, and a small one many times too small or of the wrong sign.", "The onsets share the error of HSE06's gap. In our tests on 19 crystals other than halides to which it gave over 6 eV, HSE06 missed the measured gap, mostly an edge of absorption, by 0.65 eV on average, and was usually too narrow.", "Coordinates of k are in the reciprocal axes of the conventional cell.", "The remaining notes are on the crystal's structure and ground state.", "The gap in r²SCAN+rVV10 is typically 20 to 30% too narrow, by our tests."], "values": {"refractive_index_at_long_wavelengths": 1.53, "electronic_permittivity": 2.33, "refractive_index_at_589_nm": 1.54, "refractive_index_at_589_nm_by_polarisation": {"at 36° from a": 1.49, "at 33° from c": 1.55, "along b": 1.57}, "birefringence_at_long_wavelengths": 0.078, "birefringence_at_589_nm": 0.083, "abbe_number": 67, "onset_of_direct_absorption_at_1_per_μm_eV": 7.09, "onset_above_band_gap_eV": 0.1, "onset_of_direct_absorption_at_10_per_μm_eV": 7.4, "direct_absorption_at_589_nm_per_μm": 0, "efficiency_of_an_ideal_solar_cell_0.5_μm_thick_by_direct_absorption_percent": 0.0}, "structure": {"cell": {"a": 11.589, "b": 4.889, "c": 8.596, "beta": 93.14}, "sites": [["Li", "4e", 0.0013, 0.0983, 0.1442], ["H", "4e", 0.1632, 0.139, 0.3812], ["H", "4e", 0.2428, 0.2297, 0.5506], ["H", "4e", 0.272, 0.7019, 0.363], ["H", "4e", 0.3504, 0.7248, 0.038], ["H", "4e", 0.3537, 0.1225, 0.2408], ["H", "4e", 0.4304, 0.2017, 0.4178], ["H", "4e", 0.4667, 0.5934, 0.8126], ["C", "4e", 0.1207, 0.5891, 0.0781], ["C", "4e", 0.2097, 0.0528, 0.4847], ["C", "4e", 0.3075, 0.6301, 0.9348], ["C", "4e", 0.3947, 0.0332, 0.3466], ["O", "4e", 0.0714, 0.048, 0.6805], ["O", "4e", 0.0971, 0.6639, 0.5486]], "relaxed_in": "r²SCAN+rVV10", "starting_structure": "a measured one from the Crystallography Open Database"}, "ground_state": {"method": "r²SCAN+rVV10", "program": "dft", "energy_above_hull_meV_per_atom": 56, "magnetic_order": "none"}, "notes_on_the_results": {"notes": ["Every transition is moved up by 1.37 eV, which makes the least direct gap 7.00 eV, as in HSE06. That is also its band gap.", "The transition across r²SCAN+rVV10's least direct gap, at the zone-boundary point k = (0.5, 0, 0), is weak: its Kane energy 2|p|²/m is 0.07 eV, as a mean over polarisations. The first transition at that point whose mean Kane energy is 1 eV or more lies 1.29 eV higher.", "Some polarisation reaches 1 per μm at 7.00 eV, and at 7.52 eV all of them do, a spread of 0.52 eV. The first polarisation lies nearly perpendicular to the ab plane and the last nearly perpendicular to the bc plane, 72° apart.", "Up to 14 eV, the mean ε₂, smoothed, has peaks of 0.46 at 7.5 eV, 1.4 at 8.1 eV, 1.4 at 8.8 eV and 2.7 at 13.2 eV.", "The remaining notes are on the crystal's structure and ground state.", "Its volume ends 5% smaller than in the measured structure from which it began. The calculation leaves out thermal and zero-point expansion."]}, "run_times": {"this_property": ["HSE06 single point with band energies (56 atoms, 18 k-points, bands at 7 k-points): 43 s on 16 vCPUs (AMD EPYC).", "r²SCAN+rVV10 single point with independent-particle optics, 2 runs (56 atoms, 36 k-points): 18 s (1 k-point for the optics, 93 empty bands) and 6.1 min (133 empty bands) on 16 vCPUs (AMD EPYC).", "Together these used 1.9 vCPU-hours."]}}